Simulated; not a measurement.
{"formula": "Mg6NiFeO8", "space_group": "Pmmm", "property": "lattice thermal conductivity", "of": {"temperature_K": 300}, "method": {"name": "harmonic phonons by finite displacements in r²SCAN+U", "program": "Our DFT code for the forces and phonopy 4.13 for the interpolation, with our own scripts for the force constants and sums", "known_error": "In our tests of r²SCAN, 11 of 136 crystals with a measured structure had an imaginary mode, and in 7 crystals whose lowest mode was at 20i to 73i cm⁻¹, VASP's lay within 9 cm⁻¹ of it."}, "notes": ["Its magnetic state has less symmetry than its space group, as has any distortion that comes with it, which can split modes, and where it makes two kinds of one named point, the softer is listed.", "Wavevectors q are in the reciprocal axes of the conventional cell.", "The remaining notes are on the crystal's structure and ground state.", "In our tests on oxides, the gap in r²SCAN with a U missed measured ones by 0.5 eV on average, and was about as often too wide as too narrow.", "r²SCAN+U can choose the wrong magnetic order, or give one to a crystal that really has none.", "With a U, an order of the d orbitals can distort a crystal far more than it really does."], "caution": "Some of these results are doubtful; see the notes after them.", "structure": {"cell": {"a": 4.19, "b": 4.235, "c": 8.469}, "sites": [["Mg", "1a", 0, 0, 0], ["Mg", "1c", 0, 0, 0.5], ["Mg", "2r", 0, 0.5, 0.2456], ["Mg", "2s", 0.5, 0, 0.2488], ["Ni", "1f", 0.5, 0.5, 0], ["Fe", "1h", 0.5, 0.5, 0.5], ["O", "1b", 0.5, 0, 0], ["O", "1d", 0.5, 0, 0.5], ["O", "1e", 0, 0.5, 0], ["O", "1g", 0, 0.5, 0.5], ["O", "2q", 0, 0, 0.2504], ["O", "2t", 0.5, 0.5, 0.2443]], "relaxed_in": "r²SCAN+U (U = 2.4 eV on Ni and 2.5 eV on Fe)", "starting_structure": "a calculated one from the Alexandria database"}, "values": {"conductivity_W_per_m_K": null}, "ground_state": {"method": "r²SCAN+U", "program": "our DFT code", "energy_above_hull_meV_per_atom": 18, "magnetic_order": "antiferromagnetic"}, "notes_on_the_results": {"notes": ["Those differ slightly, which adds to the error of any difference between the runs, and can by itself fail a check.", "No conductivity was calculated, since the Boltzmann equation needs every phonon to be real.", "There are imaginary modes at 6 of the 8 wavevectors that were calculated. The lowest calculated mode is 1198i cm⁻¹ at q = (1/2, 1/2, 1/2). It has 98% of its kinetic energy on O. O moves furthest. So the crystal, as calculated, would distort at 0 K. But the noise in the force constants is put at 13.71 eV/Å², far above the usual. With a Hubbard U that can mean that the slightest shifts rearrange the electrons, so that the forces aren't proportional to them. The size of that frequency then means little.", "With a Hubbard U, so large an imaginary mode, beside unusually noisy force constants, probably means that the electrons' calculated state is itself unstable, or nearly so, to an order of charges or orbitals that its cell or symmetry leaves out. It then doesn't show that the real crystal distorts. So none of its frequencies counts as a value.", "Its d or f orbitals are ordered, and how its modes split depends on which of their states the search found.", "The remaining notes are on the crystal's structure and ground state.", "The crystal's structure is within 0.1 Å of space group P4/mmm.", "The crystal's relaxation began in space group P4/mmm with 16 atoms in the primitive cell, and didn't keep that symmetry.", "The lowest calculated mixture of competing phases rests on the fitted energy of Ni, with which that metal's compounds are usually off by 0.1 eV for each of its atoms, and seldom by over 0.3. Alloys and other metal-rich compounds of Ni are left out in r²SCAN+U, and one of them might lower the mixture."]}, "run_times": {"this_property": ["Our DFT code, r²SCAN+U single point, 129 runs (spin-polarised): from 29 s (32 atoms, 64 k-points) to 13 min (64 atoms, 32 k-points) on 16 vCPUs, summing to 11 h.", "Our DFT code, r²SCAN+U single point, with its SCF unconverged, 18 runs (64 atoms, 32 k-points, spin-polarised): 11 to 63 min each on 16 vCPUs (Intel Xeon), summing to 9.6 h.", "Our DFT code, r²SCAN+U single point, 15 runs (spin-polarised): from 2.0 min (32 atoms, 64 k-points) to 98 min (64 atoms, 32 k-points) on 16 vCPUs, summing to 10 h.", "Our DFT code, r²SCAN+U single point, 4 runs (64 atoms, 32 k-points, spin-polarised): 27 to 41 min each on 32 vCPUs (Intel Xeon), summing to 2.2 h.", "Our DFT code, PBEsol+U single point, 4 runs (32 atoms, spin-polarised): from 28 s to 91 s (both of those: 32 k-points) on 4 vCPUs (Intel Xeon), summing to 3.2 min.", "Our DFT code, PBEsol+U search for the lowest filling of the orbitals, 2 runs (32 atoms, 8 k-points, spin-polarised, light settings): 2.7 to 20 min each on 4 vCPUs (Intel Xeon).", "Our DFT code, PBEsol+U relaxation, 3 runs (32 atoms, spin-polarised): from 18 s (36 k-points, 2 steps) to 69 s (150 k-points, 2 steps) on 16 vCPUs (Intel Xeon), summing to 2.5 min.", "Our DFT code, PBEsol+U single point with band energies, 3 runs (32 atoms, 150 k-points, spin-polarised): from 18 s (bands at 58 k-points) to 24 s (bands at 93 k-points) on 16 vCPUs (AMD EPYC), summing to 62 s.", "Our DFT code, PBEsol+U DFPT permittivity and Born charges with their ground state (32 atoms, 64 k-points, further k-points of its own for the field's response, spin-polarised): 7.6 min on 16 vCPUs (Intel Xeon).", "phonopy, phonon spectrum and thermal properties from given force constants (16 atoms): 1 s on 4 vCPUs (AMD EPYC).", "phonopy, phonon density of states from given force constants (16 atoms): 1 s on 4 vCPUs (AMD EPYC).", "Together these used 561 vCPU-hours."]}}